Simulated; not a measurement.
{"formula": "Cs3Cr2O8H", "space_group": "C2/c", "property": "band gap", "method": {"name": "HSE06, without phonons or spin–orbit coupling, but for the values that name the coupling", "program": "dft", "known_error": "We have no test on chromates, and in our tests on 35 oxides of other early transition metals with wide gaps, HSE06 lay 1.0 eV above the measured edge of absorption on average."}, "notes": ["The chromate ion also absorbs light below this gap, by an excitation within the ion, so the gap is no edge of absorption.", "Coordinates of k are in the reciprocal axes of the conventional cell."], "structure": {"cell": {"a": 16.165, "b": 6.316, "c": 10.743, "beta": 102.3}, "sites": [["Cs", "4e", 0, 0.2383, 0.25], ["Cs", "8f", 0.1887, 0.2715, 0.6503], ["Cr", "8f", 0.1151, 0.222, 0.9643], ["O", "8f", 0.0097, 0.1649, 0.9482], ["O", "8f", 0.1273, 0.4441, 0.8947], ["O", "8f", 0.1564, 0.2358, 0.1159], ["O", "8f", 0.1577, 0.0287, 0.9004], ["H", "4a", 0, 0, 0]], "relaxed_in": "r²SCAN", "starting_structure": "a calculated one from the Open Quantum Materials Database"}, "values": {"band_gap_eV": 4.44, "gap_type": "indirect, but nearly direct", "valence_top_at": "Γ", "conduction_bottom_at": "zone-boundary point k = (0.5, 0.5, −0.5)", "least_direct_gap_eV": 4.46, "least_direct_gap_at": "zone-boundary point k = (0.5, 0.5, −0.5)", "band_gap_with_spin_orbit_eV": 4.44}, "ground_state": {"method": "r²SCAN", "program": "dft", "energy_above_hull_meV_per_atom": 3, "band_gap_eV": 3.29, "magnetic_order": "none"}, "notes_on_the_results": {"notes": ["Spin–orbit coupling doesn't change the gap in r²SCAN on this structure, and so is taken not to change HSE06's."]}, "run_times": {"this_property": ["HSE06 single point with band energies (28 atoms, 15 k-points, bands at 5 k-points): 30 s on 16 vCPUs (Intel Xeon).", "r²SCAN+SOC single point with band energies (28 atoms, 24 k-points, with a search for the band edges over many further k-points): 35 s on 16 vCPUs (Intel Xeon).", "Together these used 17 vCPU-minutes.", "Of these, the runs added for a study of the band edges with spin–orbit coupling (methods run: r²SCAN+SOC) used 9.3 vCPU-minutes.", "A calculation may also rest on runs that weren't added for it."]}}